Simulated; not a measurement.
{"formula": "VPd9Zn2", "space_group": "P4/mmm", "property": "Bader charges", "method": {"name": "r²SCAN, with Bader's analysis of the density", "program": "our DFT code", "known_error": "In our tests on over 100 crystals, our DFT code's and VASP's mean charges of an element differed by 0.01 e in the median, and by about 0.3 e at most, in perchlorates, where our DFT code's match a calculation with all the electrons."}, "notes": ["Sites are numbered by element in the order of the structure's list, and are given only where an element's atoms differ by 0.05 e or more.", "A Bader charge is not an oxidation state: in a salt it's usually smaller, and in an alloy it also counts how the atoms share the space.", "Our own script averages the atoms' charges, and gives any maximum of the density on a bond between two like atoms of a non-metal or metalloid to those atoms.", "Electrons between the atoms, as in an electride, count as an atom's unless the density has a maximum there.", "The remaining notes are on the crystal's structure and ground state.", "r²SCAN can give a metal moments that are too large, or that the real one lacks, and can choose the wrong order."], "values": {"mean_charges_e": {"V": 1.32, "Pd": -0.27, "Zn": 0.55}, "charges_of_unlike_sites_e": {"Pd1": -0.38, "Pd2": -0.2, "Pd3": -0.21, "Pd4": -0.31}, "mean_basin_volumes_Å3": {"V": 9.8, "Pd": 15.7, "Zn": 11.3}}, "structure": {"cell": {"a": 3.855, "c": 11.709}, "sites": [["V", "1a", 0, 0, 0], ["Pd", "1c", 0.5, 0.5, 0], ["Pd", "2e", 0, 0.5, 0.5], ["Pd", "2h", 0.5, 0.5, 0.3305], ["Pd", "4i", 0, 0.5, 0.1628], ["Zn", "2g", 0, 0, 0.3366]], "relaxed_in": "r²SCAN", "starting_structure": "a calculated one from the Alexandria database"}, "ground_state": {"method": "r²SCAN", "program": "our DFT code", "energy_above_hull_meV_per_atom": 27, "magnetic_order": "antiferromagnetic"}, "run_times": {"this_property": ["Our DFT code, r²SCAN single point with Bader charges (24 atoms, 243 k-points, spin-polarised): 55 s on 16 vCPUs (AMD EPYC)."]}}